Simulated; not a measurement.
{"formula": "NaSr2PuTe4", "space_group": "P2/m", "property": "refractive index and optical absorption", "method": {"name": "r²SCAN+rVV10 by independent particles, moved to HSE06's gap, without excitons, local fields, phonons or spin–orbit coupling", "program": "dft", "known_error": "We have no test on magnets, and in our tests on 54 other crystals with direct gaps over 1.2 eV, it missed the refractive index measured below the gap by 3% on average."}, "notes": ["Spin–orbit coupling, which is left out, splits a partly filled f shell, and may change the gap and this spectrum markedly.", "The onsets share the error of HSE06's gap. We have no test on such magnets, and in our tests on four magnetic dioxides of actinides HSE06 missed the measured gap by 0.3 eV on average.", "The remaining notes are on the crystal's structure and ground state.", "A partly filled 5f shell has several states in r²SCAN, and a calculation can end in one that is up to 0.1 eV per atom above the lowest, with another gap and another ranking of the magnetic orders.", "With moments on an open 5f shell, the gap in r²SCAN+rVV10 was typically one to two thirds of HSE06's in our tests, both without spin–orbit coupling, which may narrow them.", "r²SCAN+rVV10 can choose the wrong magnetic order, or give one to a crystal that really has none."], "caution": "Some of these results are doubtful; see the notes after them.", "values": {"refractive_index_at_long_wavelengths": 2.45, "electronic_permittivity": 6.0, "refractive_index_at_589_nm": 2.69, "refractive_index_at_589_nm_by_polarisation": {"at 53° from c": 2.56, "along b": 2.71, "at 34° from a": 2.78}, "birefringence_at_long_wavelengths": 0.109, "birefringence_at_589_nm": 0.216, "abbe_number": null, "onset_of_direct_absorption_at_1_per_μm_eV": 1.82, "onset_above_band_gap_eV": 0.19, "onset_of_direct_absorption_at_10_per_μm_eV": 3.09, "direct_absorption_at_589_nm_per_μm": 2.5, "efficiency_of_an_ideal_solar_cell_0.5_μm_thick_by_direct_absorption_percent": 23.4}, "structure": {"cell": {"a": 7.915, "b": 4.641, "c": 7.957, "beta": 109.08}, "sites": [["Na", "1a", 0, 0, 0], ["Sr", "1e", 0.5, 0.5, 0], ["Sr", "1g", 0.5, 0, 0.5], ["Pu", "1f", 0, 0.5, 0.5], ["Te", "2m", 0.2342, 0, 0.7413], ["Te", "2n", 0.2389, 0.5, 0.2536]], "relaxed_in": "r²SCAN+rVV10", "starting_structure": "a calculated one from the Alexandria database"}, "ground_state": {"method": "r²SCAN+rVV10", "program": "dft", "energy_above_hull_meV_per_atom": 34, "magnetic_order": "antiferromagnetic"}, "notes_on_the_results": {"notes": ["Every transition is moved up by 0.89 eV, which makes the least direct gap 1.63 eV, as in HSE06. That is also its band gap.", "The transition across r²SCAN+rVV10's least direct gap is weak: its Kane energy 2|p|²/m is 0.02 eV, as a mean over polarisations. The first transition at that point whose mean Kane energy is 1 eV or more lies 1.69 eV higher.", "Some polarisation reaches 1 per μm at 1.68 eV, and at 1.86 eV all of them do, a spread of 0.18 eV. The first polarisation lies along b and the last at 46° from c, 90° apart. In between, the strongest absorption falls back to 0.67 per μm, at 1.76 eV.", "Up to 9 eV, the mean ε₂, smoothed by 0.1 eV, has a peak of 8.8 at 6.6 eV.", "Light of 589 nm lies above the direct gap, so the index there is the real part of a complex one, which we haven't tested and which can change fast with the wavelength. The mean index rises by 0.1130 from 656 to 486 nm, for an Abbe number of 14.9, which doesn't count, since the crystal absorbs at or near those wavelengths.", "Sunlight (AM1.5G) offers 24.6 mA/cm² above the band gap of 1.63 eV, of which a film 500 nm thick on a mirror, with no reflection at its front, absorbs 19.1. With only the radiative loss of a perfect absorber with that gap, a film's efficiency would be 23.4%. That is as uncertain as the absorption near the edge.", "The shift exceeds the gap that it corrects, so the strength of the absorption near the edge is uncertain. Where that absorption is strong, the index is uncertain too, even at long wavelengths. In a magnet one shift for all transitions is crude, and those within an ion's own shell, which colour many such crystals, are missing. With Pu, spin–orbit coupling could lower the edge by anything from almost nothing to about 1.2 eV, and no value from this spectrum is corrected for that. If p, d or f levels of Pu and Te form a band edge, spin–orbit coupling mixes them, which can brighten a weak or forbidden transition, though not one that parity forbids, and can shrink the spread between polarisations. r²SCAN+rVV10 misplaces the f levels of Pu, so the transitions from or to them are unreliable.", "The remaining notes are on the crystal's structure and ground state.", "The ground state's moments on plutonium are the spins alone, without the orbital moments that spin–orbit coupling brings. The real moments on plutonium, and their order, may be quite different, or they may vanish."]}, "run_times": {"this_property": ["HSE06 single point with band energies (16 atoms, 18 k-points, bands at 5 k-points, spin-polarised): 12 min on 16 vCPUs (Intel Xeon).", "HSE06 single point with band energies (16 atoms, 18 k-points, bands at 5 k-points, spin-polarised): 24 min on 32 vCPUs (Intel Xeon).", "PBEsol+U single point, 2 runs (16 atoms, 6 k-points, spin-polarised): 8 to 17 s each on 4 vCPUs (AMD EPYC).", "PBEsol+U search for the lowest filling of the orbitals (16 atoms, 6 k-points, spin-polarised, light settings): 2.2 min on 4 vCPUs (AMD EPYC).", "r²SCAN+rVV10 single point with independent-particle optics, 2 runs (16 atoms, 64 k-points, spin-polarised): 84 s (1 k-point for the optics, 71 empty bands) and 71 min (139 empty bands, k·p interpolation between the k-points) on 16 vCPUs (Intel Xeon).", "Together these used 36 vCPU-hours."]}}